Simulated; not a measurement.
{"formula": "Nd2O2Se", "space_group": "P-3m1", "property": "effective masses", "method": {"name": "r²SCAN without spin–orbit coupling or phonons, as the bare bands' conductivity masses, averaged over each edge's carriers at 300 K", "program": "Our DFT code and BoltzTraP2 26.3.1", "known_error": "We have no test with 4f electrons in the core, and in our tests against HSE06 with spin–orbit coupling, r²SCAN's mean masses were 8% off for the electrons of 12 semiconductors and 13% off for the holes of nine, which were mostly too light."}, "notes": ["A carrier's mass is the harmonic mean over directions.", "The distance to the next band is the least at one k-point, among the states within 0.1 eV of the edge.", "Real 4f levels, which are left out, can lie within the gap, and then take the place of a band edge.", "The remaining notes are on the crystal's structure and ground state.", "Nd is calculated as trivalent, with its 4f electrons held in the core, so their moment and levels are left out. Its PAW file is pslibrary's, regenerated with an added f projector that was set by agreement with VASP.", "The gap in r²SCAN is usually too narrow, but the 4f levels that are left out, above all Pr's and Tb's, can really lie inside a wide gap, and make the real one narrower still."], "caution": "The crystal's structure or ground state is in some doubt; see the notes after the results.", "values": {"electron_mass_mₑ": 0.63, "electron_masses_by_direction_mₑ": {"in the ab plane": 0.57, "along c": 0.82}, "electron_density_of_states_mass_mₑ": 0.99, "effective_density_of_conduction_states_at_300_K_per_cm3": 2.5e+19, "conduction_bottom_at": "K", "distance_to_the_next_conduction_band_eV": 2.12, "hole_mass_mₑ": 0.87, "hole_masses_by_direction_mₑ": {"in the ab plane": 0.64, "along c": 3.1}, "hole_density_of_states_mass_mₑ": 2.0, "effective_density_of_valence_states_at_300_K_per_cm3": 6.9e+19, "valence_top_at": "A", "distance_to_the_next_valence_band_eV": 0.0}, "structure": {"cell": {"a": 4.005, "c": 7.042}, "sites": [["Nd", "2d", "1/3", "2/3", 0.2885], ["O", "2d", "1/3", "2/3", 0.6255], ["Se", "1a", 0, 0, 0]], "relaxed_in": "r²SCAN", "starting_structure": "a measured one from the Crystallography Open Database"}, "ground_state": {"method": "r²SCAN", "program": "our DFT code", "energy_above_hull_meV_per_atom": 0, "magnetic_order_without_4f_moments": "none"}, "notes_on_the_results": {"notes": ["Two bands meet at the valence top.", "The remaining notes are on the crystal's structure and ground state.", "Learned potentials relaxed some other structures of this formula and put them higher, and DFT didn't calculate them, so one may still be lower."]}, "run_times": {"this_property": ["Our DFT code, r²SCAN single point with band energies, 6 runs (5 atoms, 144 k-points): from 5 s (bands at 72 k-points) to 10 s (bands at 320 k-points) on 4 vCPUs (AMD EPYC), summing to 43 s.", "BoltzTraP2, band interpolation and Boltzmann transport (5 atoms, 3 bands, 453 irreducible k-points): 46 s on 4 vCPUs (AMD EPYC).", "Together these used 5.9 vCPU-minutes."]}}